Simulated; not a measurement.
{"series": "Responses to fields and strains: GaN with 16 Mg on cation sites and 8 X on cation sites, in a cell of 48 formula units, stress-free", "what_changes": "the element X", "about": "These values are gathered from the members' own records, and the series may have further members that aren't given here. A pair of members is compared in the methods that have both. The methods disagree on it if two put it in opposite orders, each by more than any stated margin, and it's otherwise too close to tell if one is within that margin. Signs are counted likewise. A percentage is null where the mean size is within the margin. Agreement between methods doesn't show that they're right.", "quantities": [{"quantity": "the wurtzite phase's static permittivity along c", "methods_and_checks": ["DFT, for one domain at 0 K, from structures that the learned potential PET-MAD proposed. Each functional has its own relaxations. Against measurements, the static permittivity of stress-free cells in r²SCAN+rVV10 had errors of +0 to +1% (2 values) in GaN."], "members": [{"member": "Nb", "r²SCAN+rVV10": 13.39, "r²SCAN": 13.4, "PBEsol": 14.45, "LDA": 14.23, "HSE06": 13.11}, {"member": "Ta", "r²SCAN+rVV10": 12.47, "r²SCAN": 12.47, "PBEsol": 13.44, "LDA": 13.21, "HSE06": 12.28}], "agreement": {"margin": 0.05, "all methods": {"on_each_member's_sign": {"agree": 2, "disagree": 0}, "on_each_pair's_order": {"agree": 1, "disagree": 0}}, "r²SCAN against r²SCAN+rVV10": {"on_each_member's_sign": {"agree": 2, "disagree": 0}, "on_each_pair's_order": {"agree": 1, "disagree": 0}, "mean_difference": 0.005, "mean_absolute_difference_as_percent_of_the_mean_size": 0.0, "mean_absolute_difference_in_changes_between_members_as_percent_of_their_mean_size": 1.1}, "PBEsol against r²SCAN+rVV10": {"on_each_member's_sign": {"agree": 2, "disagree": 0}, "on_each_pair's_order": {"agree": 1, "disagree": 0}, "mean_difference": 1.01, "mean_absolute_difference_as_percent_of_the_mean_size": 7.8, "mean_absolute_difference_in_changes_between_members_as_percent_of_their_mean_size": 9.8}, "LDA against r²SCAN+rVV10": {"on_each_member's_sign": {"agree": 2, "disagree": 0}, "on_each_pair's_order": {"agree": 1, "disagree": 0}, "mean_difference": 0.79, "mean_absolute_difference_as_percent_of_the_mean_size": 6.1, "mean_absolute_difference_in_changes_between_members_as_percent_of_their_mean_size": 10.9}, "HSE06 against r²SCAN+rVV10": {"on_each_member's_sign": {"agree": 2, "disagree": 0}, "on_each_pair's_order": {"agree": 1, "disagree": 0}, "mean_difference": -0.235, "mean_absolute_difference_as_percent_of_the_mean_size": 1.8, "mean_absolute_difference_in_changes_between_members_as_percent_of_their_mean_size": 9.8}}}, {"quantity": "the wurtzite phase's e33, in C/m²", "methods_and_checks": ["DFT, for one domain at 0 K, from structures that the learned potential PET-MAD proposed. Each functional has its own relaxations. This quantity wasn't checked against measurements in GaN."], "members": [{"member": "Nb", "r²SCAN+rVV10": 1.79, "r²SCAN": 1.63, "PBEsol": 1.78, "LDA": 2.02, "HSE06": 1.6}, {"member": "Ta", "r²SCAN+rVV10": 1.78, "r²SCAN": 1.62, "PBEsol": 1.77, "LDA": 1.99, "HSE06": 1.64}], "agreement": {"margin": 0.015, "all methods": {"on_each_member's_sign": {"agree": 2, "disagree": 0}, "on_each_pair's_order": {"agree": 0, "disagree": 1}}, "r²SCAN against r²SCAN+rVV10": {"on_each_member's_sign": {"agree": 2, "disagree": 0}, "on_each_pair's_order": {"agree": 0, "disagree": 0, "too_close_to_tell": 1}, "mean_difference": -0.16, "mean_absolute_difference_as_percent_of_the_mean_size": 9.0, "mean_absolute_difference_in_changes_between_members_as_percent_of_their_mean_size": null}, "PBEsol against r²SCAN+rVV10": {"on_each_member's_sign": {"agree": 2, "disagree": 0}, "on_each_pair's_order": {"agree": 0, "disagree": 0, "too_close_to_tell": 1}, "mean_difference": -0.01, "mean_absolute_difference_as_percent_of_the_mean_size": 0.6, "mean_absolute_difference_in_changes_between_members_as_percent_of_their_mean_size": null}, "LDA against r²SCAN+rVV10": {"on_each_member's_sign": {"agree": 2, "disagree": 0}, "on_each_pair's_order": {"agree": 0, "disagree": 0, "too_close_to_tell": 1}, "mean_difference": 0.22, "mean_absolute_difference_as_percent_of_the_mean_size": 12.3, "mean_absolute_difference_in_changes_between_members_as_percent_of_their_mean_size": null}, "HSE06 against r²SCAN+rVV10": {"on_each_member's_sign": {"agree": 2, "disagree": 0}, "on_each_pair's_order": {"agree": 0, "disagree": 0, "too_close_to_tell": 1}, "mean_difference": -0.165, "mean_absolute_difference_as_percent_of_the_mean_size": 9.2, "mean_absolute_difference_in_changes_between_members_as_percent_of_their_mean_size": null}}}, {"quantity": "the wurtzite phase's d33 with its plane clamped, in pm/V", "methods_and_checks": ["DFT, for one domain at 0 K, from structures that the learned potential PET-MAD proposed. Each functional has its own relaxations. This quantity wasn't checked against measurements in GaN."], "members": [{"member": "Nb", "r²SCAN+rVV10": 8.92, "r²SCAN": 8.05, "PBEsol": 9.55, "LDA": 10.59, "HSE06": 7.89}, {"member": "Ta", "r²SCAN+rVV10": 8.93, "r²SCAN": 8.01, "PBEsol": 9.5, "LDA": 10.39, "HSE06": 8.24}], "agreement": {"margin": 0.05, "all methods": {"on_each_member's_sign": {"agree": 2, "disagree": 0}, "on_each_pair's_order": {"agree": 0, "disagree": 1}}, "r²SCAN against r²SCAN+rVV10": {"on_each_member's_sign": {"agree": 2, "disagree": 0}, "on_each_pair's_order": {"agree": 0, "disagree": 0, "too_close_to_tell": 1}, "mean_difference": -0.895, "mean_absolute_difference_as_percent_of_the_mean_size": 10.0, "mean_absolute_difference_in_changes_between_members_as_percent_of_their_mean_size": null}, "PBEsol against r²SCAN+rVV10": {"on_each_member's_sign": {"agree": 2, "disagree": 0}, "on_each_pair's_order": {"agree": 0, "disagree": 0, "too_close_to_tell": 1}, "mean_difference": 0.6, "mean_absolute_difference_as_percent_of_the_mean_size": 6.7, "mean_absolute_difference_in_changes_between_members_as_percent_of_their_mean_size": null}, "LDA against r²SCAN+rVV10": {"on_each_member's_sign": {"agree": 2, "disagree": 0}, "on_each_pair's_order": {"agree": 0, "disagree": 0, "too_close_to_tell": 1}, "mean_difference": 1.57, "mean_absolute_difference_as_percent_of_the_mean_size": 17.5, "mean_absolute_difference_in_changes_between_members_as_percent_of_their_mean_size": null}, "HSE06 against r²SCAN+rVV10": {"on_each_member's_sign": {"agree": 2, "disagree": 0}, "on_each_pair's_order": {"agree": 0, "disagree": 0, "too_close_to_tell": 1}, "mean_difference": -0.86, "mean_absolute_difference_as_percent_of_the_mean_size": 9.6, "mean_absolute_difference_in_changes_between_members_as_percent_of_their_mean_size": null}}}, {"quantity": "the wurtzite phase's thickness coupling kt², in %", "methods_and_checks": ["DFT, for one domain at 0 K, from structures that the learned potential PET-MAD proposed. Each functional has its own relaxations. This quantity wasn't checked against measurements in GaN."], "members": [{"member": "Nb", "r²SCAN+rVV10": 11.8, "r²SCAN": 10.0, "PBEsol": 11.7, "LDA": 14.5, "HSE06": 9.8}, {"member": "Ta", "r²SCAN+rVV10": 12.6, "r²SCAN": 10.5, "PBEsol": 12.4, "LDA": 15.0, "HSE06": 11.1}], "agreement": {"margin": 0.15, "all methods": {"on_each_member's_sign": {"agree": 2, "disagree": 0}, "on_each_pair's_order": {"agree": 1, "disagree": 0}}, "r²SCAN against r²SCAN+rVV10": {"on_each_member's_sign": {"agree": 2, "disagree": 0}, "on_each_pair's_order": {"agree": 1, "disagree": 0}, "mean_difference": -1.95, "mean_absolute_difference_as_percent_of_the_mean_size": 16.0, "mean_absolute_difference_in_changes_between_members_as_percent_of_their_mean_size": 37.5}, "PBEsol against r²SCAN+rVV10": {"on_each_member's_sign": {"agree": 2, "disagree": 0}, "on_each_pair's_order": {"agree": 1, "disagree": 0}, "mean_difference": -0.15, "mean_absolute_difference_as_percent_of_the_mean_size": 1.2, "mean_absolute_difference_in_changes_between_members_as_percent_of_their_mean_size": 12.5}, "LDA against r²SCAN+rVV10": {"on_each_member's_sign": {"agree": 2, "disagree": 0}, "on_each_pair's_order": {"agree": 1, "disagree": 0}, "mean_difference": 2.55, "mean_absolute_difference_as_percent_of_the_mean_size": 20.9, "mean_absolute_difference_in_changes_between_members_as_percent_of_their_mean_size": 37.5}, "HSE06 against r²SCAN+rVV10": {"on_each_member's_sign": {"agree": 2, "disagree": 0}, "on_each_pair's_order": {"agree": 1, "disagree": 0}, "mean_difference": -1.75, "mean_absolute_difference_as_percent_of_the_mean_size": 14.3, "mean_absolute_difference_in_changes_between_members_as_percent_of_their_mean_size": 62.5}}}, {"quantity": "the wurtzite phase's C33, in GPa", "methods_and_checks": ["DFT, for one domain at 0 K, from structures that the learned potential PET-MAD proposed. Each functional has its own relaxations. Against measurements, the stiffness of stress-free cells in r²SCAN+rVV10 had errors of −2 to +5% (5 values) in GaN."], "members": [{"member": "Nb", "r²SCAN+rVV10": 200.0, "r²SCAN": 203.0, "PBEsol": 186.0, "LDA": 191.0, "HSE06": 202.0}, {"member": "Ta", "r²SCAN+rVV10": 200.0, "r²SCAN": 202.0, "PBEsol": 186.0, "LDA": 191.0, "HSE06": 199.0}], "agreement": {"margin": 1.5, "all methods": {"on_each_member's_sign": {"agree": 2, "disagree": 0}, "on_each_pair's_order": {"agree": 0, "disagree": 0, "too_close_to_tell": 1}}, "r²SCAN against r²SCAN+rVV10": {"on_each_member's_sign": {"agree": 2, "disagree": 0}, "on_each_pair's_order": {"agree": 0, "disagree": 0, "too_close_to_tell": 1}, "mean_difference": 2.5, "mean_absolute_difference_as_percent_of_the_mean_size": 1.2, "mean_absolute_difference_in_changes_between_members_as_percent_of_their_mean_size": null}, "PBEsol against r²SCAN+rVV10": {"on_each_member's_sign": {"agree": 2, "disagree": 0}, "on_each_pair's_order": {"agree": 0, "disagree": 0, "too_close_to_tell": 1}, "mean_difference": -14.0, "mean_absolute_difference_as_percent_of_the_mean_size": 7.0, "mean_absolute_difference_in_changes_between_members_as_percent_of_their_mean_size": null}, "LDA against r²SCAN+rVV10": {"on_each_member's_sign": {"agree": 2, "disagree": 0}, "on_each_pair's_order": {"agree": 0, "disagree": 0, "too_close_to_tell": 1}, "mean_difference": -9.0, "mean_absolute_difference_as_percent_of_the_mean_size": 4.5, "mean_absolute_difference_in_changes_between_members_as_percent_of_their_mean_size": null}, "HSE06 against r²SCAN+rVV10": {"on_each_member's_sign": {"agree": 2, "disagree": 0}, "on_each_pair's_order": {"agree": 0, "disagree": 0, "too_close_to_tell": 1}, "mean_difference": 0.5, "mean_absolute_difference_as_percent_of_the_mean_size": 0.8, "mean_absolute_difference_in_changes_between_members_as_percent_of_their_mean_size": null}}}]}